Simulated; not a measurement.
{"formula": "Rb4IBr2Cl", "space_group": "Imma", "property": "electric field gradients and quadrupole couplings", "method": {"name": "r²SCAN+rVV10", "program": "dft", "known_error": "In our tests on 74 crystals, 83 quadrupole couplings of various elements lay typically 10% from the measured ones, and within 25% four times in five, though small ones can be far off."}, "notes": ["The gradients are for atoms at rest. Vzz is the tensor's principal value of largest size. A coupling is the size of eQVzz/h, for the isotope's tabulated quadrupole moment Q (Stone, IAEA, INDC(NDS)-0833, 2021). A site's number counts its element's sites in the structure's order.", "Spin–orbit coupling is left out, which can move the gradients at and beside I. In our tests it moved some heavy elements' by next to nothing, and Bi's in Bi₂Se₃ by over half.", "The remaining notes are on the crystal's structure and ground state.", "The gap of a halide in r²SCAN+rVV10 is typically 25 to 35% too narrow, by our tests.", "With spin–orbit coupling a gap in r²SCAN+rVV10 is usually too narrow, so it needn't be nearer the real one than the gap without."], "structure": {"cell": {"a": 9.761, "b": 9.76, "c": 13.805}, "sites": [["Rb", "8h", 0, 0.0121, 0.7456], ["Rb", "8i", 0.2422, 0.25, 0.5058], ["I", "4c", 0.25, 0.25, 0.25], ["Br", "4a", 0, 0, 0], ["Br", "4d", 0.25, 0.25, 0.75], ["Cl", "4b", 0, 0, 0.5]], "relaxed_in": "r²SCAN+rVV10", "starting_structure": "a calculated one from the Alexandria database"}, "values": {"sites": {"Rb1": {"Vzz_1e21_V_per_m2": 0.85, "asymmetry": 0.24, "isotope": "87Rb", "quadrupole_coupling_size_MHz": 2.73, "highest_NQR_line_MHz": 1.38}, "Rb2": {"Vzz_1e21_V_per_m2": -0.83, "asymmetry": 0.15, "isotope": "87Rb", "quadrupole_coupling_size_MHz": 2.68, "highest_NQR_line_MHz": 1.34}, "I": {"Vzz_1e21_V_per_m2": -1.77, "asymmetry": 0.29, "isotope": "127I", "quadrupole_coupling_size_MHz": 29.5, "highest_NQR_line_MHz": 8.7}, "Br1": {"Vzz_1e21_V_per_m2": -1.3, "asymmetry": 0.3, "isotope": "79Br", "quadrupole_coupling_size_MHz": 9.74, "highest_NQR_line_MHz": 4.94}, "Br2": {"Vzz_1e21_V_per_m2": 1.03, "asymmetry": 0.34, "isotope": "79Br", "quadrupole_coupling_size_MHz": 7.67, "highest_NQR_line_MHz": 3.91}, "Cl": {"Vzz_1e21_V_per_m2": 0.57, "asymmetry": 0.28, "Vzz_axis": "at 50° to its shortest bond (to Rb)", "isotope": "35Cl", "quadrupole_coupling_size_MHz": 1.13, "highest_NQR_line_MHz": 0.57}}}, "ground_state": {"method": "r²SCAN+rVV10", "program": "dft", "energy_above_hull_meV_per_atom": 20, "magnetic_order": "none"}, "notes_on_the_results": {"notes": ["By Löwdin's projections, Cl's p orbital along the axis of Vzz holds 1.93 electrons, and the two across it 1.94 each on average. These counts move charge from anions to cations, so they compare only between sites with like neighbours, and to about 0.03 electron. In our tests an imbalance of under 0.2 electron followed the gradient poorly."]}, "run_times": {"this_property": ["r²SCAN+rVV10 single point with electric field gradients (16 atoms, 72 k-points): 14 s on 16 vCPUs (Intel Xeon).", "r²SCAN+rVV10 single point (16 atoms, 72 k-points): 24 s on 16 vCPUs (Intel Xeon).", "Together these used 10 vCPU-minutes."]}}